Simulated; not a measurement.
{"formula": "C13H10BrNO", "space_group": "P-1", "property": "orbital make-up of the electronic states", "method": {"name": "r²SCAN+rVV10, with Löwdin's projections of the states", "program": "our DFT code", "known_error": "In our tests on 61 crystals, our DFT code and VASP agreed within 0.05 eV on a centre and 1 point on a share nine times in ten, but another choice of orbitals often changes a share by 10 to 60% of itself, and typically moves a centre by 0.1 eV, or by 0.3 for an early metal's d and 0.7 for a metal's p."}, "notes": ["Our DFT code projects the states on free atoms' orbitals, made orthogonal by Löwdin's method, and our own script averages over energy, so counts and shares are approximate.", "A shell's centre is the mean energy of the middle 80% of its filled states, over all its element's atoms, and its marks are the means around their 10% and 90% points. Its count includes its share of the bonds, so a formally empty shell has one too.", "Energies are from the valence-band top, and states are counted down to −12 eV. A shell may have gaps between its marks, so its centre is a mean and needn't be a level. Weight in a distant band can pull a mark far out, and the centre too.", "The shares of the highest filled and the lowest empty state are means over any states that are degenerate with them. Those within 0.3 eV can differ, since a flatter band nearby can outweigh that state.", "The rest of the states lies in shells that aren't named, such as most elements' outer s, or in no orbital, as between the atoms.", "These states are calculated without spin–orbit coupling, which would split Br 4p.", "The remaining notes are on the crystal's structure and ground state.", "In a crystal of molecules, the gap in r²SCAN+rVV10 was typically 35 to 45% narrower than by G₀W₀ in our tests."], "caution": "Some of these results are doubtful; see the notes after them.", "values": {"filled_shells": {"C 2p": {"electrons_per_atom": 2.8, "centre_eV": -4.73, "lower_mark_eV": -9.5, "upper_mark_eV": -0.9}, "H 1s": {"electrons_per_atom": 0.7, "centre_eV": -5.89, "lower_mark_eV": -9.9, "upper_mark_eV": -3.1}, "O 2p": {"electrons_per_atom": 4.7, "centre_eV": -3.11, "lower_mark_eV": -6.6, "upper_mark_eV": -0.7}, "N 2p": {"electrons_per_atom": 3.8, "centre_eV": -5.95, "lower_mark_eV": -10.6, "upper_mark_eV": -0.7}, "Br 4p": {"electrons_per_atom": 5.0, "centre_eV": -2.45, "lower_mark_eV": -5.6, "upper_mark_eV": -0.9}}, "shares_within_0.3_eV_of_the_valence_band_top_percent": {"C 2p": 67, "N 2p": 21, "O 2p": 8, "Br 4p": 3, "the rest": 1}, "shares_within_0.3_eV_of_the_conduction_band_bottom_percent": {"C 2p": 79, "O 2p": 10, "N 2p": 3, "Br 4p": 2, "H 1s": 1, "the rest": 5}, "shares_of_the_highest_filled_state_percent": {"C 2p": 69, "N 2p": 20, "O 2p": 7, "Br 4p": 3, "the rest": 1}, "shares_of_the_lowest_empty_state_percent": {"C 2p": 81, "O 2p": 10, "N 2p": 3, "Br 4p": 2, "the rest": 5}}, "structure": {"cell": {"a": 5.361, "b": 7.397, "c": 13.789, "alpha": 104.55, "beta": 100.84, "gamma": 90.07}, "sites": [["C", "2i", 0.0203, 0.4236, 0.1582], ["C", "2i", 0.0762, 0.5, 0.6728], ["C", "2i", 0.1394, 0.5929, 0.7755], ["C", "2i", 0.1498, 0.6102, 0.3652], ["C", "2i", 0.2043, 0.9861, 0.6582], ["C", "2i", 0.2047, 0.0901, 0.7572], ["C", "2i", 0.2454, 0.533, 0.1964], ["C", "2i", 0.3126, 0.6259, 0.2993], ["C", "2i", 0.3788, 0.018, 0.1868], ["C", "2i", 0.3804, 0.1193, 0.2864], ["C", "2i", 0.4119, 0.881, 0.6357], ["C", "2i", 0.4123, 0.0852, 0.8334], ["C", "2i", 0.4253, 0.7715, 0.5303], ["H", "2i", 0.0315, 0.6467, 0.9224], ["H", "2i", 0.0394, 0.7237, 0.5012], ["H", "2i", 0.0416, 0.9911, 0.599], ["H", "2i", 0.0464, 0.1745, 0.7745], ["H", "2i", 0.2044, 0.5076, 0.6217], ["H", "2i", 0.2183, 0.0201, 0.1263], ["H", "2i", 0.2203, 0.2015, 0.3042], ["H", "2i", 0.315, 0.6782, 0.8035], ["H", "2i", 0.3707, 0.5492, 0.1456], ["H", "2i", 0.4862, 0.7122, 0.3279], ["O", "2i", 0.3694, 0.26, 0.497], ["N", "2i", 0.1955, 0.7096, 0.4686], ["Br", "2i", 0.4075, 0.2271, 0.9684]], "relaxed_in": "r²SCAN+rVV10", "starting_structure": "a measured one from the Crystallography Open Database"}, "ground_state": {"method": "r²SCAN+rVV10", "program": "our DFT code", "energy_above_hull_meV_per_atom": 227, "magnetic_order": "none"}, "notes_on_the_results": {"notes": ["What a shell has below the lowest energy that is counted, as in the 2s bands of N, O and F, is left out, so its count can be short. That limit may run through a band here, so the marks and centres of N 2p may depend on it."]}, "run_times": {"this_property": ["Our DFT code, r²SCAN+rVV10 single point with density of states (52 atoms, 60 k-points, 440-point k-mesh for the density of states): 3.4 min on 16 vCPUs (Intel Xeon)."]}}